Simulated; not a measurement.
{"formula": "Ni6InSi", "space_group": "P4/mmm", "property": "plasma frequency and Fermi velocity", "method": {"name": "r²SCAN", "program": "The DFT code and BoltzTraP2 26.3.1", "known_error": "In our tests on 28 metals, its plasma frequencies missed the measured ones by 13% in the median and were mostly too high, most of all in the magnets Fe and FeSn, at 1.7 and 2.6 times the measured."}, "notes": ["BoltzTraP2 interpolated the bands from 1755 irreducible k-points. The sums over the Fermi surface are at 300 K, without spin–orbit coupling. The plasma frequency is Drude's, unscreened. All electrons are taken to have one mean free path λ, which isn't calculated. Correlations that make electrons heavier are left out.", "These are the figures of the magnetic order that is given, and can change much with that order."], "caution": "The crystal's structure or ground state is in some doubt; see the notes after the results.", "values": {"plasma_frequency_eV": 2.61, "rms_fermi_velocity_1e5_m_per_s": 2.56, "resistivity_times_mean_free_path_1e-16_ohm_m2": 21.5, "lowest_plasma_frequency_eV": 2.29, "highest_plasma_frequency_eV": 2.75, "resistivity_times_mean_free_path_along_best_axis_1e-16_ohm_m2": 18.4, "resistivity_times_mean_free_path_along_worst_axis_1e-16_ohm_m2": 32.6}, "structure": {"cell": {"a": 3.603, "c": 7.099}, "sites": [["Ni", "1a", 0, 0, 0], ["Ni", "1b", 0, 0, 0.5], ["Ni", "4i", 0, 0.5, 0.2736], ["In", "1c", 0.5, 0.5, 0], ["Si", "1d", 0.5, 0.5, 0.5]], "relaxed_in": "r²SCAN", "starting_structure": "a calculated one, made by putting other elements into a structure from the Materials Project or the Crystallography Open Database and relaxing it with the learned potential PET-OMat"}, "ground_state": {"method": "r²SCAN", "program": "dft", "energy_above_hull_meV_per_atom": 39, "magnetic_order": "antiferromagnetic", "kind_of_order_is_decided_in_this_method": false}, "notes_on_the_results": {"notes": ["The plasma frequency is 2.75 eV in the ab plane and 2.29 along c, with a root mean square of 2.61. On their own k-mesh, these sums have 0.46 states per eV and atom at the Fermi level.", "The resistivity times λ is 18.4 × 10⁻¹⁶ Ω m² in the ab plane and 32.6 along c, with a harmonic mean of 21.5.", "The remaining notes are on the crystal's structure and ground state.", "The magnetic order is undecided, since the lowest states are too close to rank with confidence. DFT often gives a metal weak moments that the real one lacks, so this one's may not be real."]}, "run_times": {"this_property": ["r²SCAN single point with band energies, 16 runs (16 atoms, 484 k-points, spin-polarised): from 25 s (bands at 56 k-points) to 82 s (bands at 320 k-points) on 16 vCPUs, summing to 14 min.", "BoltzTraP2, band interpolation and Boltzmann transport, 5 runs (16 atoms, 30 bands): from 5 s (56 irreducible k-points) to 29 s (1,755 irreducible k-points) on 4 vCPUs (AMD EPYC), summing to 55 s.", "Together these used 3.8 vCPU-hours."]}}